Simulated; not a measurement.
{"formula": "Hf3.75Ti1.25Si4", "space_group": "P4_12_12", "property": "random alloy", "of": {"alloy": "(Hf1-xTix)5Si4", "x": 0.25}, "method": {"name": "r²SCAN on a special quasirandom cell of 36 atoms, at 0 K and without the entropy of mixing", "program": "The DFT code, and icet 4.0 for the arrangement", "known_error": "We have no test on such alloys, and in our tests on eight alloys of two metals, the mixing energy missed the measured or fitted one by 17 meV per atom on average, and by 48 in Cu–Au."}, "notes": ["Neither end member was found to have moments, and the cell was calculated without spin.", "Ti could take 3 kinds of site, and which it prefers wasn't sought.", "The formation energy is relative to hcp Hf, ω-Ti (lower in r²SCAN than its usual form) and diamond Si."], "values": {"mixing_energy_meV_per_atom": 16.0, "interaction_parameter_eV_per_shared_site": 0.154, "formation_energy_eV_per_atom": -0.822, "density_g_per_cm3": 9.1, "volume_Å3_per_atom": 17.07, "volume_above_vegards_law_percent": 0.5}, "structure": {"cell": {"a": 6.96, "c": 12.686}, "sites": [[{"Hf": 0.75, "Ti": 0.25}, "4a", 0.1742, 0.1742, 0], [{"Hf": 0.75, "Ti": 0.25}, "8b", 0.0016, 0.8529, 0.1231], [{"Hf": 0.75, "Ti": 0.25}, "8b", 0.0008, 0.652, 0.7164], ["Si", "8b", 0.0483, 0.3008, 0.813], ["Si", "8b", 0.1459, 0.7958, 0.9262]], "relaxed_in": "r²SCAN", "starting_structure": "one between the relaxed Hf5Si4 and Ti5Si4, both begun in the structure of Hf5Si4, which is a calculated one from the Materials Project"}, "ground_state": {"method": "r²SCAN", "program": "dft", "energy_above_hull_meV_per_atom": 53}, "notes_on_the_results": {"notes": ["Among measured and predicted phases the hull is of Hf2Ti3Si4 (P2_1/c), Hf3Si2 (P4/mbm) and HfSi (Pnma), and lies 37 meV per atom below the end members in this structure, from which the mixing energy is taken.", "The mixing energy takes the end members on the cell's own k-points, and would be 16.1 meV per atom with them on their usual meshes. In our tests on small cells of metals, the k-points left errors of up to 4 meV per atom in the mixing energy.", "The structure is the supercell's average, in Hf5Si4's symmetry, and the atoms lie up to 0.11 Å from its sites. A learned potential took the relaxation's first steps, and DFT finished it."]}, "run_times": {"this_property": ["The learned potential PET-MAD, first guess at the structure, which DFT may not use, 2 runs (36 atoms): 9 to 14 s each on 4 vCPUs (Intel Xeon).", "r²SCAN single point, 10 runs (36 atoms): from 53 s (75 k-points, light settings) to 16 min (75 k-points, spin-polarised, light settings) on 4 vCPUs, summing to 40 min.", "r²SCAN single point, 5 runs (spin-polarised, light settings): from 30 s (36 atoms, 75 k-points) to 3.5 min (72 atoms, 32 k-points) on 16 vCPUs, summing to 6.2 min.", "r²SCAN single point (36 atoms, 150 k-points): 4 s on one H100 GPU.", "r²SCAN relaxation (36 atoms, 64 k-points, 4 steps): 4 s on one H100 GPU.", "r²SCAN single point with band energies (36 atoms, 64 k-points, bands at 63 k-points): 5 s on one H100 GPU.", "r²SCAN single point with density of states (36 atoms, 32 k-points, 256-point k-mesh for the density of states): 56 s on 16 vCPUs (AMD EPYC).", "r²SCAN+SOC single point with density of states (36 atoms, 32 k-points, 256-point k-mesh for the density of states): 9 s on one H100 GPU.", "r²SCAN single point, 2 runs (36 atoms): 67 s (16 k-points, spin-polarised) and 69 s (64 k-points, light settings) on 4 vCPUs (Intel Xeon).", "r²SCAN single point, 16 runs: from 26 s (36 atoms, 64 k-points, spin-polarised, light settings) to 2.6 min (36 atoms, 147 k-points) on 16 vCPUs (Intel Xeon), summing to 15 min.", "r²SCAN relaxation, 2 runs (36 atoms, 64 k-points, 5 steps): 31 s to 3.9 min each on 16 vCPUs (Intel Xeon).", "r²SCAN single point with band energies (36 atoms, 100 k-points, bands at 63 k-points): 90 s on 16 vCPUs (Intel Xeon).", "The learned potential PET-MAD, relaxations of the shaken end members, with the choice of their supercell (36 atoms): 17 s on 4 vCPUs (Intel Xeon).", "icet and the learned potential PET-MAD, search for a special quasirandom structure, and its relaxation to start DFT from (36 atoms): 32 s on 4 vCPUs (Intel Xeon).", "Together these used 10 vCPU-hours and 23 s of an H100.", "Of these, the runs added for a random alloy's supercell (methods run: a learned potential, r²SCAN) used 10 vCPU-hours and 14 s of an H100.", "A calculation may also rest on runs that weren't added for it.", "Its runs, timed or not, include those on its pure end members."]}}